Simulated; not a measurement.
{"material": "amorphous Ta₈₃La₁₇ oxide", "family": "optical oxide films and glasses", "design": {"base": "Ta", "second": "La", "second_percent": 17, "third": null, "third_percent": 0, "fourth": null, "fourth_percent": 0}, "nominal_atomic_percent": {"La": 5.11, "O": 69.97, "Ta": 24.92}, "method": "One cell of this glass, which learned potentials quenched from the melt and DFT then relaxed. One cell's values scatter about the glass's. Springs kept the hot anions from pairing. So fast a quench leaves more disorder than a real glass has, and the composition may really crystallise or unmix. VASP then calculated the cells in r²SCAN+rVV10 at one k-point, without spin. A cell counts as relaxed if no force is over 0.15 eV/Å. A learned potential proposes how the ions follow a strain or a field, and directions in which it slides are pinned. That can leave one cell's modulus a fifth too high. The moduli are Voigt's averages, an upper bound. Neighbours are counted within 1.32 times the cation's usual distance to its three nearest anions, and their means are over the cations. The mean bond length averages each kind of bond's median. The formation energy is from the elements' crystals and molecules, whose runs had their own cutoff and k-meshes, with no correction. The electrons' responses are plain r²SCAN's. The spectrum is of independent electrons on a finer mesh, with the empty bands raised by HSE06's shift. Tauc's line is fitted where α is 30,000 to 200,000 per cm, and no gap is given where it ends well below the cells' lowest transitions. The index is at 633 nm, from ε∞ in a finite field, with that spectrum's dispersion.", "check_against_measurements": {"summary": "Against measurements on dense films and bulk glasses of oxides and oxynitrides, this method's mean error, and its root-mean-square error in a change, were: density 1% low and 5% (45 cases); Young's modulus 18% low and 21% (29 cases); index 1% high and 3% (34 cases); dielectric constant κ 3% low and 37% (76 cases); Tauc gap 13% low and 23% (31 cases, and 1 with no value). Over amorphous materials of all sorts, they were 1% high and 2% for 50 bond lengths, and 1% high and 13% for 53 coordination numbers. No formation energy or thermal conductivity was compared.", "properties": {"density": {"bar": "met", "least_change_taken_as_resolved": "12%"}, "Young's modulus": {"bar": "missed, with an error in a change of 21% (23% among films), against a bar of 11% and 64% for predicting no change", "least_change_taken_as_resolved": "26%"}, "refractive index": {"bar": "missed, with an error in a change of 4.1% among films, against a bar of 3.5% and 19% for predicting no change", "least_change_taken_as_resolved": "7%"}, "dielectric constant κ": {"bar": "missed, with an error in a change of 37% (45% among films), against a bar of 15% and 90% for predicting no change", "least_change_taken_as_resolved": "57%"}, "Tauc gap": {"bar": "missed, with an error in a change of 23%, against a bar of 9% and 39% for predicting no change", "least_change_taken_as_resolved": "26%"}, "mean bond length": {"bar": "missed, with an error in a change of 2.7% among films, against a bar of 2% and 22% for predicting no change", "least_change_taken_as_resolved": "4%"}, "mean coordination number": {"bar": "missed, with an error in a change of 13% (15% among films), against a bar of 10% and 69% for predicting no change", "least_change_taken_as_resolved": "17%"}}}, "atoms_in_the_cell": {"La": 5, "O": 70, "Ta": 25}, "density_g_per_cm3": 7.299, "youngs_modulus_gpa": 82.177, "mean_coordination": 6.067, "mean_bond_length_angstrom": 2.079, "formation_energy_ev_per_atom": -3.159, "bulk_modulus_gpa": 61.437, "shear_modulus_gpa": 32.174, "failures": [], "structure_from_the_learned_potential": {"cubic_cell_side_angstrom": 11.366, "positions_angstrom": {"La": [[9.822, 9.016, 2.76], [0.935, 0.752, 2.054], [9.713, 1.764, 9.911], [0.874, 4.74, 2.175], [6.712, 9.097, 5.264]], "O": [[7.971, 7.213, 6.211], [9.595, 6.172, 9.668], [5.574, 7.526, 8.101], [5.199, 4.267, 7.658], [4.519, 7.391, 5.328], [1.524, 6.532, 11.191], [0.364, 5.738, 4.604], [3.154, 11.127, 2.45], [1.428, 4.711, 7.252], [5.076, 9.465, 0.806], [3.569, 6.12, 8.017], [2.96, 1.866, 0.378], [7.477, 4.038, 1.739], [2.239, 2.769, 2.714], [7.248, 3.306, 6.181], [8.984, 4.209, 4.185], [5.704, 0.221, 5.594], [8.558, 1.878, 3.873], [7.301, 8.914, 10.92], [7.441, 8.886, 2.44], [5.899, 10.75, 9.425], [10.897, 11.202, 3.756], [3.011, 3.873, 9.403], [8.882, 9.792, 4.908], [2.665, 8.775, 3.68], [10.844, 3.223, 5.861], [1.058, 4.0, 11.038], [3.528, 0.111, 7.99], [0.363, 1.386, 11.146], [2.617, 6.171, 3.395], [1.362, 1.712, 8.642], [9.064, 6.964, 3.652], [8.867, 2.812, 7.901], [0.515, 7.489, 2.394], [1.902, 7.574, 6.21], [0.358, 8.485, 9.738], [6.178, 4.206, 9.957], [7.36, 6.504, 0.581], [11.3, 9.899, 1.017], [3.231, 4.589, 0.97], [5.081, 9.904, 3.609], [6.446, 6.015, 4.201], [8.553, 1.959, 0.863], [4.9, 7.424, 2.33], [8.724, 4.119, 10.714], [5.392, 2.563, 0.697], [2.904, 0.251, 5.269], [3.751, 4.952, 5.4], [9.326, 5.186, 6.476], [4.837, 1.745, 3.26], [2.367, 8.838, 0.858], [7.361, 5.465, 8.264], [11.05, 9.592, 7.155], [7.383, 2.034, 9.838], [4.671, 9.568, 6.755], [5.885, 1.723, 7.807], [11.35, 8.834, 4.685], [10.945, 6.727, 7.428], [2.956, 2.577, 6.506], [10.156, 7.436, 0.527], [8.564, 8.331, 8.504], [8.972, 10.981, 9.638], [9.94, 4.915, 1.6], [0.56, 0.4, 6.326], [7.139, 10.245, 7.368], [10.89, 2.681, 2.39], [9.325, 0.833, 6.103], [4.73, 4.406, 2.937], [4.484, 6.245, 10.465], [2.532, 8.784, 8.226]], "Ta": [[9.042, 3.038, 2.443], [9.071, 5.818, 0.169], [8.193, 5.904, 4.782], [1.79, 2.39, 10.422], [4.472, 6.084, 3.769], [3.33, 4.341, 7.022], [8.909, 6.593, 7.964], [3.995, 2.916, 2.011], [10.427, 10.736, 5.494], [1.301, 7.63, 4.157], [7.055, 3.147, 0.087], [7.003, 3.19, 8.233], [5.43, 5.808, 8.859], [3.675, 9.351, 2.096], [2.816, 5.288, 10.721], [8.93, 2.648, 5.665], [5.44, 11.252, 7.667], [4.424, 0.199, 4.23], [11.275, 5.005, 6.222], [7.636, 9.84, 9.266], [6.46, 8.185, 1.113], [3.826, 7.927, 7.031], [2.161, 0.967, 7.03], [0.716, 8.302, 7.87], [0.541, 8.284, 0.299]]}}, "structure_relaxed_by_dft": {"cubic_cell_side_angstrom": 11.297, "positions_angstrom": {"La": [[9.653, 8.992, 2.718], [0.951, 0.667, 2.013], [9.829, 1.78, 9.645], [0.955, 4.692, 2.188], [6.613, 9.026, 5.259]], "O": [[7.982, 7.21, 6.197], [9.514, 6.042, 9.641], [5.528, 7.522, 8.105], [5.168, 4.3, 7.627], [4.457, 7.385, 5.337], [1.518, 6.467, 11.214], [0.378, 5.701, 4.57], [3.183, 11.09, 2.448], [1.386, 4.689, 7.304], [4.975, 9.345, 0.709], [3.512, 6.106, 8.079], [3.045, 1.832, 0.37], [7.629, 4.241, 1.445], [2.281, 2.712, 2.718], [7.166, 3.342, 6.089], [8.914, 4.199, 4.111], [5.678, 0.199, 5.584], [8.508, 1.888, 3.801], [7.361, 9.065, 11.003], [7.309, 8.675, 2.49], [5.885, 10.77, 9.422], [10.82, 11.104, 3.699], [3.055, 3.806, 9.322], [8.755, 9.766, 4.851], [2.591, 8.764, 3.67], [10.803, 3.192, 5.754], [1.112, 3.937, 10.944], [3.479, 0.172, 8.026], [0.422, 1.352, 11.075], [2.578, 6.164, 3.377], [1.254, 1.721, 8.566], [9.071, 6.908, 3.638], [8.85, 2.845, 7.751], [0.453, 7.48, 2.385], [1.854, 7.548, 6.203], [0.304, 8.348, 9.687], [6.223, 4.152, 9.892], [7.231, 6.498, 0.318], [11.101, 9.825, 0.959], [3.264, 4.53, 0.953], [5.055, 9.835, 3.572], [6.405, 6.087, 4.187], [8.438, 1.866, 0.948], [4.783, 7.396, 2.327], [8.888, 3.903, 10.585], [5.48, 2.483, 0.755], [2.889, 0.21, 5.27], [3.694, 4.962, 5.413], [9.27, 5.135, 6.424], [4.878, 1.77, 3.295], [2.248, 8.844, 0.891], [7.316, 5.417, 8.175], [10.878, 9.564, 7.157], [7.43, 1.98, 9.672], [4.607, 9.539, 6.777], [5.799, 1.767, 7.736], [11.209, 8.783, 4.701], [10.854, 6.686, 7.387], [2.916, 2.574, 6.461], [10.001, 7.293, 0.539], [8.426, 8.238, 8.593], [9.036, 10.956, 9.53], [9.998, 4.847, 1.617], [0.518, 0.408, 6.261], [7.101, 10.201, 7.37], [10.872, 2.603, 2.372], [9.236, 0.841, 6.053], [4.735, 4.4, 2.94], [4.492, 6.194, 10.48], [2.47, 8.806, 8.201]], "Ta": [[9.063, 3.048, 2.384], [8.95, 5.622, 0.2], [8.158, 5.889, 4.77], [1.863, 2.331, 10.332], [4.433, 6.064, 3.79], [3.282, 4.317, 7.045], [8.871, 6.557, 7.955], [4.023, 2.886, 2.0], [10.331, 10.651, 5.449], [1.243, 7.598, 4.147], [7.098, 3.002, 0.008], [6.974, 3.197, 8.117], [5.431, 5.798, 8.859], [3.64, 9.269, 2.068], [2.802, 5.252, 10.645], [8.869, 2.653, 5.591], [5.393, 11.209, 7.649], [4.405, 0.2, 4.199], [11.213, 4.963, 6.187], [7.628, 9.859, 9.273], [6.39, 8.1, 1.049], [3.766, 7.901, 7.059], [2.128, 0.95, 6.969], [0.666, 8.275, 7.824], [0.433, 8.179, 0.331]]}}, "run_times": ["melt and quench on the learned potential PET-MAD-S 1.6 (with VASP's single points, to correct its pressure), 6 runs (100 atoms): 5,688 to 10,580 s each on 4 vCPUs (AMD EPYC, Intel Xeon).", "r²SCAN+rVV10 relaxation in VASP, 6 runs (100 atoms): 851 to 6,715 s each on 16 vCPUs (AMD EPYC, Intel Xeon).", "r²SCAN response to a field in VASP, 4 runs (100 atoms): 1,628 to 3,696 s each on 16 vCPUs (Intel Xeon).", "r²SCAN+rVV10 force constants in VASP, 4 runs (100 atoms): 1,047 to 1,734 s each on 16 vCPUs (AMD EPYC).", "r²SCAN+rVV10 elastic constants in VASP, 6 runs (100 atoms): 1,188 to 1,906 s each on 16 vCPUs (AMD EPYC, Intel Xeon).", "HSE06 levels in VASP, 4 runs (100 atoms): 294 to 343 s each on 16 vCPUs (AMD EPYC, Intel Xeon).", "r²SCAN optical spectrum in VASP, 4 runs (100 atoms): 743 to 1,224 s each on 16 vCPUs (AMD EPYC, Intel Xeon).", "r²SCAN response to a field in VASP (again, by damped steps, as the Born charges had missed their sum rule) (100 atoms): 4,869 s on 16 vCPUs (AMD EPYC)."]}